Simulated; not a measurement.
{"formula": "ScRhCl6", "space_group": "C2", "property": "effective masses", "method": {"name": "r²SCAN+rVV10 without spin–orbit coupling or phonons, as the bare bands' conductivity masses, averaged over each edge's carriers at 300 K", "program": "The DFT code and BoltzTraP2 26.3.1"}, "notes": ["The layers lie in the ab plane.", "A carrier's mass is the harmonic mean over directions.", "The distance to the next band is the least at one k-point, among the states within 0.1 eV of the edge.", "Coordinates of k are in the reciprocal axes of the conventional cell.", "The remaining notes are on the crystal's structure and ground state.", "In our tests on compounds of Rh, Ir, Pd, Pt or Au with oxygen or a halogen, the gap in r²SCAN+rVV10 was typically 30 to 50% narrower than HSE06's, which may itself be too wide."], "caution": "Some of these results are doubtful; see the notes after them.", "structure": {"cell": {"a": 6.094, "b": 10.53, "c": 6.165, "beta": 108.77}, "sites": [["Sc", "2a", 0, 0, 0], ["Rh", "2a", 0, 0.333, 0], ["Cl", "4c", 0.2278, 0.1749, 0.239], ["Cl", "4c", 0.2372, 0.336, 0.7651], ["Cl", "4c", 0.238, 0.4883, 0.2368]], "relaxed_in": "r²SCAN+rVV10", "starting_structure": "a calculated one from the Open Quantum Materials Database"}, "values": {"electron_mass_mₑ": 3.9, "electron_masses_by_direction_mₑ": {"at 5° from [101]": 1.8, "along b": 6.2, "at 5° from [10−1]": 22}, "electron_mass_within_layers_mₑ": 5.9, "electron_density_of_states_mass_mₑ": 9.7, "effective_density_of_conduction_states_at_300_K_per_cm3": 7.6e+20, "conduction_bottom_at": "near k = (0.19, 0.92, 0.34)", "distance_to_the_next_conduction_band_eV": 0.05, "hole_mass_mₑ": 3.6, "hole_masses_by_direction_mₑ": {"at 3° from c": 2.4, "at 3° from the normal to the bc plane": 3.5, "along b": 7.9}, "hole_mass_within_layers_mₑ": 4.8, "hole_density_of_states_mass_mₑ": 7.2, "effective_density_of_valence_states_at_300_K_per_cm3": 4.9e+20, "valence_top_at": "zone-boundary point k = (0, 1, 0)", "distance_to_the_next_valence_band_eV": 0.1}, "ground_state": {"method": "r²SCAN+rVV10", "program": "dft", "energy_above_hull_meV_per_atom": 17, "magnetic_order": "none"}, "notes_on_the_results": {"notes": ["HSE06 puts the valence top near k = (0.47, 0, −0.53), so the holes' masses may differ from these."], "on_the_method": {"known_error": "We have no test on bands as narrow as its electrons' and holes', whose masses depend strongly on the functional, and whose real carriers often hop as small polarons."}}, "run_times": {"this_property": ["r²SCAN+rVV10 single point with band energies, 5 runs (8 atoms, 60 k-points): from 10 s (bands at 86 k-points) to 28 s (bands at 320 k-points) on 16 vCPUs, summing to 89 s.", "r²SCAN+rVV10 single point with band energies (8 atoms, 60 k-points, bands at 1 k-point): 6 s on 4 vCPUs (AMD EPYC).", "BoltzTraP2, band interpolation and Boltzmann transport (8 atoms, 5 bands, 604 irreducible k-points): 6 s on 4 vCPUs (AMD EPYC).", "Together these used 25 vCPU-minutes."]}}